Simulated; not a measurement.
{"formula": "RhSn2", "space_group": "Cmce", "property": "pair of antisites", "of": {"defect": "Rh and Sn on each other's sites", "charge": 0}, "method": {"name": "r²SCAN supercell, relaxed in a fixed cell", "program": "dft", "known_error": "It wasn't checked against measurement; in seven tests a larger cell changed it by up to 0.34 eV, and may change it by more where the two atoms aren't neighbours or leave their sites."}, "notes": ["Two nearby atoms of unlike elements, from among Rh and Sn, were exchanged in a supercell of 48 atoms that repeats every 9.4 Å, and all atoms were relaxed in the fixed cell.", "An element's sites are numbered in the order in which the structure lists them.", "The values leave out spin–orbit coupling."], "structure": {"cell": {"a": 12.292, "b": 6.325, "c": 6.328}, "sites": [["Rh", "8d", 0.118, 0, 0], ["Sn", "8e", 0.25, 0.247, 0.25], ["Sn", "8f", 0, 0.1636, 0.6634]], "relaxed_in": "r²SCAN", "starting_structure": "a calculated one from the Materials Project"}, "values": {"energy_to_exchange_two_nearby_atoms_eV": 2.88}, "ground_state": {"method": "r²SCAN", "program": "dft", "energy_above_hull_meV_per_atom": 0, "magnetic_order": "none"}, "notes_on_the_results": {"notes": ["The cheapest pair is Rh–Sn2 (2.77 Å), whose exchange takes 2.88 eV.", "The mean distance to the atoms that were nearest to each site goes from 2.78 to 2.93 Å with Sn on Rh's site (2 Rh and 7 Sn, which end at 2.64 to 3.18 Å) and from 2.81 to 2.77 Å with Rh on Sn2's site (2 Sn and 3 Rh, which end at 2.64 to 2.94 Å).", "A learned potential (PET-OMat) gave DFT its first guesses, and found no other low minimum by pushing the atoms around this pair, leaving aside any in which it goes back. Also relaxed: Rh–Sn1 (2.77 Å), 0.18 eV higher; Rh–Sn1 (2.75 Å), 0.22 eV higher."]}, "run_times": {"this_property": ["The learned potential PET-OMat, relaxations of a supercell with an antisite pair (48 atoms, 3 defect positions): 32 s on 16 vCPUs (AMD EPYC).", "r²SCAN relaxation in a fixed cell, 4 runs (48 atoms, 18 k-points): from 48 s (5 steps) to 80 s (8 steps) on 16 vCPUs (AMD EPYC), summing to 4.4 min.", "r²SCAN single point, 9 runs: from 49 s (12 atoms, 576 k-points) to 4.0 min (48 atoms, 144 k-points) on 16 vCPUs (AMD EPYC), summing to 19 min.", "r²SCAN single point (12 atoms, 72 k-points): 21 s on 4 vCPUs (AMD EPYC).", "Together these used 6.3 vCPU-hours.", "Its runs, timed or not, include those on the perfect crystal."]}}